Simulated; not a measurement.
{"formula": "Cs3Pr2PmS6", "space_group": "C2/m", "property": "point defect", "of": {"defect": "Zr on Pr's site"}, "method": {"name": "HSE06 supercell at one k-point, with the atoms held where r²SCAN+rVV10 left them after a search in PBEsol, and corrected for its size", "program": "VASP 6.6.1, with our DFT code for the band gap and the permittivities, and pydefect 0.10.1 for the correction"}, "notes": ["Charges from +1 to −3 were calculated, in a supercell of 48 atoms whose images lie 11.9 Å apart. There, at one mean-value k-point, away from Γ, VASP relaxed 18 defect structures with PBEsol, and then, with r²SCAN+rVV10, the best at each charge that the defect held. A relaxation stops, often at its first step in the second functional, once it is predicted to gain under 4 meV more in the first or 8 meV in the second, and that gain is counted. One that runs out of steps may have up to 50 meV left. The size correction (after Kumagai and Oba) uses a static permittivity of 8.7 to 14.4 by axis.", "Only the nearest neighbours are listed, so longer bonds may be left out.", "The remaining notes are on the crystal's structure and ground state.", "Pr and Pm are calculated as trivalent, with their 4f electrons held in the core, so those moments and levels are left out. Their PAW files are pslibrary's, regenerated with an added f projector that was set by agreement with VASP.", "The gap in r²SCAN+rVV10 is usually too narrow, but the 4f levels that are left out, above all Pr's and Tb's, can really lie inside a wide gap, and make the real one narrower still."], "caution": "Some of these results are doubtful; see the notes after them.", "values": {"host_band_gap_eV": 3.0, "stable_charges": [1, 0], "further_charges_may_be_stable": true, "transition_levels": [{"charges": "+1/0", "above_valence_band_eV": null, "below_conduction_band_eV": null}]}, "structure": {"cell": {"a": 7.309, "b": 12.66, "c": 8.42, "beta": 106.81}, "sites": [["Cs", "2a", 0, 0, 0], ["Cs", "4g", 0, 0.3327, 0], ["Pr", "4h", 0, 0.1667, 0.5], ["Pm", "2d", 0, 0.5, 0.5], ["S", "4i", 0.2336, 0, 0.6893], ["S", "8j", 0.2278, 0.3352, 0.6891]], "relaxed_in": "r²SCAN+rVV10", "starting_structure": "a calculated one from the Alexandria database"}, "ground_state": {"method": "r²SCAN+rVV10", "program": "our DFT code", "energy_above_hull_meV_per_atom": 3, "magnetic_order_without_4f_moments": "none"}, "notes_on_the_results": {"notes": ["VASP then ran HSE06 on four of the defect's structures and on the perfect cell, with the atoms held. Those are the states that were stable in r²SCAN or might become so, with any other spin that lay lowest in PBEsol but that neither of the two could hold, and the hybrid hasn't tested any other charge. The valence-band top is the perfect cell's highest level, moved by r²SCAN's step from its k-point to the true top, and the gap of 3.0 eV is HSE06's by our DFT code. The 4f electrons of Pr and Pm are held in the core, so any band edge, level or trapping that they would bring is left out.", "As the Fermi level rises through the gap, the defect's charge goes from +1 to 0. (+1/0) isn't settled: at a charge of 0, the study in r²SCAN, with self-interaction taken out, traps its electron, and the hybrid binds it less than that study does, and by under 0.6 eV if at all, on a structure from that study. It isn't known whether the defect can turn negative.", "Counting from the valence-band top, the study from r²SCAN+rVV10's energies, in the same gap, has (+1/0) at 2.64 eV. That study's energy at a charge of 0 isn't plain r²SCAN's, whose self-interaction tends to spread a carrier. The trapped electron's energy is taken from its orbital, as calculated in the same structure without that carrier.", "At a charge of +1, it has 6 S at 2.64 Å, where Pr had 6 S at 2.89 Å.", "With self-interaction taken out, the study in r²SCAN traps an electron 0.36 eV from the conduction-band bottom, at a charge of 0. Methods can differ by half an eV or more on such a carrier, even on one structure.", "Where Zr has a partly filled d or f shell, its levels are less sure, since its structures and spins come from semilocal functionals, and a hybrid too can misplace such a shell. At a charge of −1 the extra electrons spread widely from each of the search's usual starting structures that settled in PBEsol, whose conduction band lies too low. So three distorted starting structures were relaxed again at a k-point where that band lies 0.32 eV higher. None gave a settled structure with those electrons localised in the gap. A DX centre isn't ruled out.", "These further numbers aren't settled. A state at a charge of 0 isn't counted, since a carrier is bound less than in r²SCAN with its self-interaction taken out. If it is counted, then by HSE06's own states, at +1, 0 and −1, (+1/0) lies 0.14 eV below the conduction-band bottom.", "No starting structure put a second electron into the first one's distortion, so a state with two may lie lower than any here, which would deepen its level or add one.", "HSE06 often makes so wide a gap too narrow, by a few tenths of an eV or, in the widest, by over 2 eV, so levels may lie further from one edge or both than is given, and one just inside the true gap may be missed."], "on_the_method": {"known_error": "Twenty donors' levels were 0.13 eV from measured ones on average, but the eight deeper than 0.1 eV were 0.3 off and the worst 1.2."}}, "run_times": {"this_property": ["Our DFT code, r²SCAN single point, 2 runs (12 atoms): 15 s (30 k-points) and 28 s (100 k-points) on 4 vCPUs (Intel Xeon).", "Our DFT code, r²SCAN single point with band energies, 2 runs (12 atoms, 30 k-points): 12 s (bands at 77 k-points) and 14 s (bands at 51 k-points) on 16 vCPUs (Intel Xeon).", "Our DFT code, r²SCAN single point with band energies, 2 runs (12 atoms): 18 s (48 k-points, bands at 4 k-points) and 29 s (30 k-points, bands at 36 k-points) on 4 vCPUs (Intel Xeon).", "Our DFT code, HSE06 single point with band energies (12 atoms, 30 k-points, bands at 5 k-points): 2.4 min on 16 vCPUs (AMD EPYC).", "Our DFT code, r²SCAN DFPT Γ-point phonons, permittivity and Born charges with their ground state (12 atoms, 45 k-points, 288-point k-mesh for the field's response in a reduced basis, 336-point k-mesh for the sum of the electric susceptibility): 4.1 min on 16 vCPUs (AMD EPYC).", "pydefect, finite-size charge corrections, 29 runs: 1 to 3 s each on 4 vCPUs (AMD EPYC), summing to 50 s.", "Its runs, timed or not, include those on the perfect crystal, and the semilocal search for the defect's structures."]}}